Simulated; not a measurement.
{"formula": "MnFePt2", "space_group": "P4/mmm", "property": "plasma frequency and Fermi velocity", "method": {"name": "r²SCAN", "program": "The DFT code and BoltzTraP2 26.3.1", "known_error": "In our tests on 28 metals, its plasma frequencies missed the measured ones by 13% in the median and were mostly too high, most of all in the magnets Fe and FeSn, at 1.7 and 2.6 times the measured."}, "notes": ["BoltzTraP2 interpolated the bands from 440 irreducible k-points. The sums over the Fermi surface are at 300 K, without spin–orbit coupling. The plasma frequency is Drude's, unscreened. All electrons are taken to have one mean free path λ, which isn't calculated. Correlations that make electrons heavier are left out.", "These are the figures of the magnetic order that is given, and can change much with that order.", "The remaining notes are on the crystal's structure and ground state.", "r²SCAN puts the magnetic metals Cr, Fe and Co too low in energy beside many of their compounds, so one that has been made can seem unstable, most of all where that element is among its competing phases.", "r²SCAN can give a metal moments that are too large, or that the real one lacks, and can choose the wrong order."], "structure": {"cell": {"a": 2.787, "c": 7.357}, "sites": [["Mn", "1a", 0, 0, 0], ["Fe", "1b", 0, 0, 0.5], ["Pt", "2h", 0.5, 0.5, 0.2543]], "relaxed_in": "r²SCAN", "starting_structure": "a calculated one from the Alexandria database"}, "values": {"plasma_frequency_eV": 3.94, "rms_fermi_velocity_1e5_m_per_s": 4.77, "resistivity_times_mean_free_path_1e-16_ohm_m2": 17.2, "lowest_plasma_frequency_eV": 3.89, "highest_plasma_frequency_eV": 3.97, "resistivity_times_mean_free_path_along_best_axis_1e-16_ohm_m2": 16.5, "resistivity_times_mean_free_path_along_worst_axis_1e-16_ohm_m2": 17.6, "spin_polarisation_of_current_percent": 0}, "ground_state": {"method": "r²SCAN", "program": "dft", "energy_above_hull_meV_per_atom": 15, "magnetic_order": "ferrimagnetic"}, "notes_on_the_results": {"notes": ["The plasma frequency is 3.97 eV in the ab plane and 3.89 along c, with a root mean square of 3.94.", "The resistivity times λ is 17.6 × 10⁻¹⁶ Ω m² in the ab plane and 16.5 along c, with a harmonic mean of 17.2.", "The mean plasma frequency is 2.79 eV for the majority spin and 2.79 eV for the minority spin, which add in squares. In these sums the two spins have 0.07 and 0.30 states per eV and atom, with root-mean-square velocities of 7.57 and 3.77 × 10⁵ m/s. With one relaxation time, the current's spin polarisation is 0%."]}, "run_times": {"this_property": ["r²SCAN single point with band energies, 5 runs (8 atoms, 810 k-points, spin-polarised): from 11 s (bands at 75 k-points) to 26 s (bands at 320 k-points) on 16 vCPUs (AMD EPYC), summing to 1.7 min.", "BoltzTraP2, band interpolation and Boltzmann transport, 3 runs (8 atoms, 14 bands): from 12 s (75 irreducible k-points) to 17 s (440 irreducible k-points) on 4 vCPUs (AMD EPYC), summing to 45 s.", "Together these used 30 vCPU-minutes."]}}